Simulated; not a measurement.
{"formula": "BaPd2O4", "space_group": "I4_1/a", "property": "electric field gradients and quadrupole couplings", "method": {"name": "r²SCAN", "program": "dft", "known_error": "In our tests on 74 crystals, none a known magnet or with a U, 83 quadrupole couplings lay typically 10% from the measured ones, but small ones can be far off, and in four salts with nearly degenerate d orbitals Fe's Mössbauer splittings were mostly 1.6 to 3 times too large."}, "notes": ["The gradients are for atoms at rest. Vzz is the tensor's principal value of largest size. A coupling is the size of eQVzz/h, for the isotope's tabulated quadrupole moment Q (Stone, IAEA, INDC(NDS)-0833, 2021).", "The gradients are those of the magnetic state, whose order, uneven filling of the orbitals or slight distortion can give a site a gradient or an asymmetry that the structure's symmetry forbids. Where it makes a site's atoms differ, the largest is given. An NQR line leaves out the hyperfine field of that order, which would split it.", "The remaining notes are on the crystal's structure and ground state.", "Without a U, r²SCAN can turn an insulating oxide or halide with moments into a metal.", "r²SCAN can give a metal moments that are too large, or that the real one lacks, and can choose the wrong order."], "caution": "Some of these results are doubtful; see the notes after them.", "structure": {"origin_choice": 2, "cell": {"a": 6.293, "c": 10.314}, "sites": [["Ba", "4a", 0, 0.25, 0.125], ["Pd", "8d", 0, 0, 0.5], ["O", "16f", 0.148, 0.0128, 0.3313]], "relaxed_in": "r²SCAN", "starting_structure": "a calculated one from the Materials Project"}, "values": {"sites": {"Ba": {"Vzz_1e21_V_per_m2": 2.56, "asymmetry": 0.0, "isotope": "137Ba", "quadrupole_coupling_size_MHz": 14.6, "highest_NQR_line_MHz": 7.31}, "Pd": {"Vzz_1e21_V_per_m2": null}, "O": {"Vzz_1e21_V_per_m2": 6.88, "asymmetry": 0.23, "Vzz_axis": "at 27° to its shortest bond (to Pd)", "isotope": "17O", "quadrupole_coupling_size_MHz": 4.26, "highest_NQR_line_MHz": 1.26}}}, "ground_state": {"method": "r²SCAN", "program": "dft", "energy_above_hull_meV_per_atom": 76, "magnetic_order": "ferromagnetic"}, "notes_on_the_results": {"notes": ["In 10²¹ V/m², Vzz comes out as −6.06 (asymmetry 0.78) at Pd. That isn't given as a value, since it's what is left of large parts that cancel, on which our codes have disagreed.", "By Löwdin's projections, O's p orbital along the axis of Vzz holds 1.54 electrons, and the two across it 1.67 each on average. These counts move charge from anions to cations, so they compare only between sites with like neighbours, and to about 0.03 electron. In our tests an imbalance of under 0.2 electron followed the gradient poorly.", "At Ba, a coarser mesh of k-points may change the gradient by up to a quarter, or by 0.04 × 10²¹ V/m² where it is small."]}, "run_times": {"this_property": ["r²SCAN single point with electric field gradients, 2 runs (14 atoms, spin-polarised): 23 s (432 k-points) and 50 s (10×10×10 k-mesh) on 16 vCPUs (AMD EPYC).", "r²SCAN single point (14 atoms, 8×8×8 k-mesh, spin-polarised): 39 s on 16 vCPUs (AMD EPYC).", "Together these used 30 vCPU-minutes."]}}